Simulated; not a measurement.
{"formula": "Ni3RuSi2", "space_group": "Pmc2_1", "property": "relaxed structure and formation energy", "method": {"name": "r²SCAN", "program": "dft", "known_error": "On alloys and other crystals with few anions or none in our tests, it missed measured formation enthalpies by 0.05 eV per atom and volumes by 1.5% on average. Its competing phases and elements may have used one too. Put on one zero, their energies agreed within 0.13 meV per atom in nine of ten, but about one magnetic run in fifty ended in another state."}, "notes": ["A learned potential took the relaxation's first steps, and DFT finished it. No distortion of lower symmetry was looked for, except any that an order of spins or orbitals brings, so the crystal may be unstable against one.", "The hull is built from a list of measured and predicted phases of these elements, in the same method. Most of those were relaxed by a learned potential and then loosely by DFT, which in a few left the potential's cell as it was.", "In our tests the cohesive energies of 22 transition metals missed by 0.4 eV per atom on average, and a compound carries its elements' errors in proportion.", "The states at the Fermi level are averaged over about 0.1 eV.", "A label such as Ni1 counts that element's sites, in the structure's order.", "The formation energy is relative to ferromagnetic fcc Ni, hcp Ru and diamond Si.", "Our list of phases has no other structure of this formula, so none was compared."], "structure": {"cell": {"a": 3.601, "b": 6.882, "c": 5.538}, "sites": [["Ni", "2a", 0, 0.0732, 0], ["Ni", "2a", 0, 0.3024, 0.3926], ["Ni", "2b", 0.5, 0.1849, 0.6869], ["Ru", "2b", 0.5, 0.4332, 0.0719], ["Si", "2a", 0, 0.374, 0.7901], ["Si", "2b", 0.5, 0.124, 0.2836]], "relaxed_in": "r²SCAN", "before_relaxation": {"source": "a calculated one from the Alexandria database", "space_group": "Pmc2_1", "cell": {"a": 3.637, "b": 6.951, "c": 5.593}, "sites": [["Ni", "2a", 0, 0.0729, 0], ["Ni", "2a", 0, 0.3024, 0.3921], ["Ni", "2b", 0.5, 0.1843, 0.6864], ["Ru", "2b", 0.5, 0.4331, 0.0709], ["Si", "2a", 0, 0.3741, 0.7899], ["Si", "2b", 0.5, 0.1251, 0.2824]]}}, "values": {"formation_energy_eV_per_atom": -0.538, "energy_above_hull_meV_per_atom": 0, "cohesive_energy_eV_per_atom": 5.47, "band_gap_eV": 0.0, "states_at_fermi_level_per_eV_per_atom": 0.35, "unenhanced_sommerfeld_coefficient_mJ_per_K2_per_mol_of_atoms": 0.83, "density_g_per_cm3": 8.07, "volume_Å3_per_atom": 11.44, "magnetic_order": "none", "dimensions_of_bonding": 3, "is_polar": true, "nearest_neighbours_Å": {"Ni–Si": 2.19, "Ru–Si": 2.42}, "neighbours": {"Ni1": "5 Si (1 at 2.37, 2 at 2.41 and 2 at 2.55 Å) and 8 Ni at 2.61 to 2.95 Å", "Ni2": "4 Si (3 at 2.26 and 1 at 2.30 Å), 4 Ni (2 at 2.56, 1 at 2.65 and 1 at 2.69 Å) and 4 Ru (2 at 2.68 and 2 at 2.75 Å) [distorted cuboctahedron]", "Ni3": "4 Si (1 at 2.19, 1 at 2.27 and 2 at 2.29 Å), 6 Ni (2 at 2.56, 2 at 2.61 and 2 at 2.73 Å) and 2 Ru at 2.70 and 2.73 Å [distorted cuboctahedron]", "Ru": "5 Si (2 at 2.42, 1 at 2.43 and 2 at 2.54 Å), 6 Ni at 2.68 to 2.75 Å and 2 Ru at 2.92 Å", "Si1": "5 Ni at 2.26 to 2.37 Å and 4 Ru (2 at 2.42 and 2 at 2.54 Å)", "Si2": "8 Ni at 2.19 to 2.55 Å and 1 Ru at 2.43 Å"}, "shortest_distances_of_other_pairs_Å": {"Si–Si": 3.25}, "lowest_mixture_of_other_formulas": [{"formula": "Ni2Si", "space_group": "Pnma", "share_of_atoms": 0.5, "formation_energy_eV_per_atom": -0.529, "structure_is_from": "the Materials Project"}, {"formula": "NiRuSi", "space_group": "Pnma", "share_of_atoms": 0.5, "formation_energy_eV_per_atom": -0.527, "structure_is_by_analogy": true}], "energy_above_that_mixture_meV_per_atom": -10}, "notes_on_the_results": {"notes": ["The relaxed crystal is itself among the listed phases, one from Alexandria.", "No lower state came from starting with parallel or opposed spins."]}, "run_times": {"relaxation_and_ground_state": ["The learned potential PET-OMat, first guess at the structure, which DFT may not use (12 atoms): 13 s on 4 vCPUs (AMD EPYC).", "r²SCAN single point, 8 runs (12 atoms): from 14 s (240 k-points, light settings) to 44 s (240 k-points, spin-polarised, light settings) on 4 vCPUs (AMD EPYC), summing to 4.2 min.", "r²SCAN single point, 5 runs (spin-polarised, light settings): from 13 s (12 atoms, 240 k-points) to 29 s (24 atoms, 120 k-points) on 16 vCPUs (AMD EPYC), summing to 1.9 min.", "r²SCAN relaxation (12 atoms, 280 k-points, 6 steps): 15 s on 16 vCPUs (AMD EPYC).", "r²SCAN single point with band energies (12 atoms, 320 k-points, bands at 282 k-points): 19 s on 16 vCPUs (Intel Xeon).", "Together these used 56 vCPU-minutes."]}}